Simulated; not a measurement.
{"material": "amorphous AlLaO₃ on Ge", "family": "amorphous insulators on silicon, germanium and other cubic channels", "design": {"channel": "Ge", "host": "Al", "guest": "La", "share": 0.5, "nitrogen": 0}, "what": "one periodic stack of amorphous AlLaO₃ and Ge(001), with two interfaces", "formula": "Al26La26Ge88O94", "method": "A stack is periodic, with two abrupt interfaces on Ge(001), and has no native oxide, interlayer, hydrogen or fixed charge. The insulator has just enough extra anions to take the electrons of the faces' cut bonds. The insulator was melted and quenched between the faces by the learned potential PET-MAD, with every mass set to 25 u, under restraints that keep the channel whole, its back bonds free of anions, the anions apart and the film unpolarised. Then r²SCAN relaxed it for up to about eight steps at one k-point, with the channel's inner planes held, and lined up the two sides by the potentials at their atoms. The insulator's edges are medians over 6 cells of the glass alone, which PET-MAD quenched and r²SCAN relaxed. They are from PBE0 with 1/ε∞ of exact exchange, in one snapshot of PET-MAD's zero-point and 300 K vibrations. The channel's edges are HSE06's at r²SCAN's lattice, with the valence edge raised as spin–orbit coupling raises r²SCAN's. The code is our DFT code, but for the channel's lattice and spin–orbit shift and the glass's ε∞, which are VASP's.", "check_against_measurements": {"summary": "This method failed its check, against internal photoemission from one group on 12 channels and photoemission from seven groups on silicon. Between channels, a change in the insulator's conduction edge over the channel's valence edge was 0.68 eV off (root mean square), where 0.5 was allowed and predicting no change gives 0.70. A change of insulator was 0.69 eV off for electrons, against 0.64, and 0.87 for holes, against 0.92. Without silica, both were about twice as far off as predicting no change. Against internal photoemission, the conduction edges of insulators other than silica lay 0.5 eV too low on silicon, on average, and 0.5 eV too high on germanium. Barriers for holes were 0.7 eV too high on average, and Al₂O₃'s and HfO₂'s on silicon 0.9 to 2.3 eV too high. Nine of the alloy channels weren't compared, SiGe among them. The channel's gap, which the barrier for electrons subtracts, is unchecked, as are the density, the permittivity and the bonds.", "properties": {}}, "caveats": ["The potential feels no long-range field, and it sets where the ions near the interface end up, and so the interface's dipole. Melting eight pairs again in r²SCAN moved their mean barriers by up to 0.7 eV, and the standard errors leave that out.", "A stack has a gap if r²SCAN gives it over 0.3 eV at its one k-point. The others are averaged in, and the mean is unsound if they are the majority.", "By our own rule, a cell is partly crystallised if its cations' strongest Bragg peak is over half a perfect crystal's. Glassy ones have 0.15 to 0.4 of it, and some lie between.", "The hybrid's gaps of these glasses can miss those of real films by about 2 eV either way. Silica's is 9.9 eV against a measured 8.9 (Afanas'ev and Stesmans, 2000)."], "against_photoemission": "This very pair wasn't compared. In the check's Al₂O₃ on Ge, the insulator's conduction edge over the channel's valence edge is 0.58 eV above one group's measured value, and the barrier for holes is 0.48 eV above what follows from that group's gap of the insulator. In the check's Hf₂La₂O₇ on Ge, the insulator's conduction edge over the channel's valence edge is 0.71 eV above one group's measured value, and the barrier for holes is 0.65 eV below what follows from that group's gap of the insulator. This design may miss by another amount.", "this_stack": {"electron_barrier_ev": 3.286, "hole_barrier_ev": 2.238, "r2scan_gap_at_one_k_point_ev": 0.854}, "mean_of_all_stacks": {"electron_barrier_ev": 3.098, "hole_barrier_ev": 2.426, "percent_with_a_gap": 100.0}, "partly_crystallised": false, "strongest_bragg_peak_of_the_cations": 0.145, "mean_atom_of_the_channel_faces": {"bonds_to_insulator_anions": 2.062, "bonds_to_insulator_cations": 0.125, "bonds_along_the_face": 0.0, "share_with_under_four_bonds": 0.0}, "largest_force_left_ev_angstrom": 1.383, "quench_ps": 13.8, "structure_from_learned_potential": {"lattice_angstrom": [[11.361, 0.0, 0.0], [0.0, 11.361, 0.0], [0.0, 0.0, 32.839]], "sites_fractional": [["Ge", 0.9645, 0.9795, 0.4399], ["Ge", 0.278, 0.2713, 0.4383], ["Ge", 0.9863, 0.4818, 0.4324], ["Ge", 0.2528, 0.7618, 0.4342], ["Ge", 0.4824, 0.991, 0.4241], ["Ge", 0.7654, 0.2719, 0.4355], ["Ge", 0.491, 0.4814, 0.4402], ["Ge", 0.7726, 0.7638, 0.426], ["Ge", 0.1322, 0.3714, 0.393], ["Ge", 0.3673, 0.1358, 0.3878], ["Ge", 0.1149, 0.881, 0.3934], ["Ge", 0.3748, 0.62, 0.3945], ["Ge", 0.6268, 0.3813, 0.3918], ["Ge", 0.8731, 0.1253, 0.3931], ["Ge", 0.6279, 0.8742, 0.3866], ["Ge", 0.8853, 0.6236, 0.3865], ["Ge", 0.0024, 0.2474, 0.3488], ["Ge", 0.2443, 0.9998, 0.3475], ["Ge", 0.0059, 0.7534, 0.3459], ["Ge", 0.2505, 0.5004, 0.3483], ["Ge", 0.504, 0.2543, 0.347], ["Ge", 0.7516, 0.0055, 0.3463], ["Ge", 0.4972, 0.7445, 0.3475], ["Ge", 0.7504, 0.5019, 0.3464], ["Ge", 0.125, 0.125, 0.3027], ["Ge", 0.375, 0.375, 0.3027], ["Ge", 0.125, 0.625, 0.3027], ["Ge", 0.375, 0.875, 0.3027], ["Ge", 0.625, 0.125, 0.3027], ["Ge", 0.875, 0.375, 0.3027], ["Ge", 0.625, 0.625, 0.3027], ["Ge", 0.875, 0.875, 0.3027], ["Ge", 0.0, 0.0, 0.2595], ["Ge", 0.25, 0.25, 0.2595], ["Ge", 0.0, 0.5, 0.2595], ["Ge", 0.25, 0.75, 0.2595], ["Ge", 0.5, 0.0, 0.2595], ["Ge", 0.75, 0.25, 0.2595], ["Ge", 0.5, 0.5, 0.2595], ["Ge", 0.75, 0.75, 0.2595], ["Ge", 0.125, 0.375, 0.2162], ["Ge", 0.375, 0.125, 0.2162], ["Ge", 0.125, 0.875, 0.2162], ["Ge", 0.375, 0.625, 0.2162], ["Ge", 0.625, 0.375, 0.2162], ["Ge", 0.875, 0.125, 0.2162], ["Ge", 0.625, 0.875, 0.2162], ["Ge", 0.875, 0.625, 0.2162], ["Ge", 0.0, 0.25, 0.173], ["Ge", 0.25, 0.0, 0.173], ["Ge", 0.0, 0.75, 0.173], ["Ge", 0.25, 0.5, 0.173], ["Ge", 0.5, 0.25, 0.173], ["Ge", 0.75, 0.0, 0.173], ["Ge", 0.5, 0.75, 0.173], ["Ge", 0.75, 0.5, 0.173], ["Ge", 0.125, 0.125, 0.1297], ["Ge", 0.375, 0.375, 0.1297], ["Ge", 0.125, 0.625, 0.1297], ["Ge", 0.375, 0.875, 0.1297], ["Ge", 0.625, 0.125, 0.1297], ["Ge", 0.875, 0.375, 0.1297], ["Ge", 0.625, 0.625, 0.1297], ["Ge", 0.875, 0.875, 0.1297], ["Ge", 0.0058, 0.0022, 0.0864], ["Ge", 0.2572, 0.2432, 0.0851], ["Ge", 0.0026, 0.4985, 0.0876], ["Ge", 0.2483, 0.7527, 0.0866], ["Ge", 0.4999, 0.0035, 0.0843], ["Ge", 0.7471, 0.2532, 0.0858], ["Ge", 0.5016, 0.4993, 0.0845], ["Ge", 0.7447, 0.7526, 0.087], ["Ge", 0.1364, 0.3801, 0.0461], ["Ge", 0.367, 0.1116, 0.0372], ["Ge", 0.1294, 0.8763, 0.0403], ["Ge", 0.3729, 0.6292, 0.0446], ["Ge", 0.6266, 0.3762, 0.0391], ["Ge", 0.8755, 0.1261, 0.0451], ["Ge", 0.6391, 0.889, 0.0417], ["Ge", 0.8677, 0.619, 0.0474], ["Ge", 0.9942, 0.2706, 0.0063], ["Ge", 0.271, 0.9411, 0.9838], ["Ge", 0.0014, 0.7311, 0.0051], ["Ge", 0.2313, 0.5258, 0.9998], ["Ge", 0.5093, 0.2379, 0.9978], ["Ge", 0.8376, 0.9421, 0.0083], ["Ge", 0.5018, 0.7575, 0.0056], ["Ge", 0.7783, 0.4861, 0.9963], ["O", 0.6221, 0.4607, 0.7919], ["O", 0.2323, 0.1947, 0.7505], ["O", 0.8318, 0.0043, 0.9573], ["La", 0.2138, 0.518, 0.8342], ["Al", 0.9715, 0.5264, 0.7497], ["O", 0.4036, 0.3556, 0.4566], ["La", 0.3943, 0.2426, 0.7041], ["O", 0.8718, 0.3834, 0.4528], ["O", 0.0167, 0.3427, 0.634], ["La", 0.8325, 0.0848, 0.7984], ["O", 0.0264, 0.5361, 0.4804], ["O", 0.2357, 0.2118, 0.4845], ["O", 0.941, 0.9218, 0.6934], ["O", 0.6234, 0.4053, 0.8793], ["O", 0.0023, 0.5604, 0.696], ["O", 0.3274, 0.1709, 0.5598], ["O", 0.1914, 0.7327, 0.7969], ["Al", 0.6939, 0.4161, 0.7458], ["Al", 0.1618, 0.5179, 0.6963], ["O", 0.7131, 0.9738, 0.6298], ["La", 0.2642, 0.2741, 0.9222], ["La", 0.7691, 0.8381, 0.5836], ["O", 0.7097, 0.4563, 0.6335], ["O", 0.1426, 0.3253, 0.8108], ["O", 0.2712, 0.9655, 0.7768], ["O", 0.1906, 0.3627, 0.6998], ["Al", 0.2108, 0.2543, 0.5365], ["O", 0.0656, 0.2168, 0.9627], ["La", 0.1628, 0.5896, 0.5341], ["Al", 0.6936, 0.0737, 0.9451], ["La", 0.5154, 0.2946, 0.8216], ["La", 0.4685, 0.571, 0.7571], ["O", 0.557, 0.0918, 0.6949], ["La", 0.8678, 0.0938, 0.6642], ["O", 0.7486, 0.1794, 0.9118], ["La", 0.9576, 0.1262, 0.9091], ["La", 0.7272, 0.7619, 0.9271], ["O", 0.4688, 0.0955, 0.8565], ["O", 0.1833, 0.8576, 0.9426], ["La", 0.2989, 0.7297, 0.6507], ["O", 0.3886, 0.7562, 0.7669], ["O", 0.3298, 0.0515, 0.6806], ["O", 0.3281, 0.6708, 0.5768], ["La", 0.8418, 0.7768, 0.7146], ["La", 0.008, 0.8024, 0.8188], ["Al", 0.61, 0.6578, 0.5021], ["O", 0.9224, 0.9807, 0.5716], ["La", 0.8712, 0.1523, 0.538], ["O", 0.4006, 0.8511, 0.9768], ["O", 0.9494, 0.7484, 0.953], ["O", 0.3692, 0.8784, 0.444], ["O", 0.7138, 0.2236, 0.4828], ["Al", 0.2013, 0.3484, 0.7591], ["O", 0.5542, 0.7238, 0.8894], ["O", 0.6541, 0.0873, 0.554], ["Al", 0.4688, 0.995, 0.6686], ["La", 0.9235, 0.502, 0.6288], ["O", 0.6069, 0.2912, 0.7376], ["O", 0.7129, 0.2399, 0.8294], ["O", 0.2049, 0.5491, 0.6433], ["La", 0.3665, 0.4317, 0.606], ["La", 0.1522, 0.0031, 0.7165], ["O", 0.9783, 0.5928, 0.5659], ["O", 0.2727, 0.2462, 0.6353], ["O", 0.5011, 0.6164, 0.6466], ["O", 0.7061, 0.6695, 0.4607], ["O", 0.1075, 0.3803, 0.8888], ["O", 0.4745, 0.3911, 0.6642], ["O", 0.9016, 0.3859, 0.9841], ["Al", 0.7333, 0.8169, 0.8206], ["Al", 0.7373, 0.2982, 0.8779], ["O", 0.3637, 0.3821, 0.8725], ["O", 0.2221, 0.9882, 0.6086], ["O", 0.3475, 0.9009, 0.5393], ["O", 0.5735, 0.6692, 0.9701], ["O", 0.2765, 0.4825, 0.9513], ["Al", 0.6398, 0.1415, 0.7343], ["O", 0.8199, 0.8697, 0.781], ["O", 0.8117, 0.3616, 0.5637], ["O", 0.4124, 0.6032, 0.8359], ["Al", 0.2485, 0.7279, 0.7457], ["O", 0.82, 0.7382, 0.8578], ["O", 0.1872, 0.8045, 0.7052], ["O", 0.2855, 0.6025, 0.7161], ["O", 0.2349, 0.4044, 0.5478], ["O", 0.0617, 0.1454, 0.6773], ["O", 0.1589, 0.1199, 0.8882], ["O", 0.2564, 0.9052, 0.8587], ["Al", 0.6897, 0.3425, 0.5976], ["O", 0.4579, 0.3129, 0.9549], ["O", 0.3519, 0.3984, 0.7715], ["La", 0.7894, 0.5349, 0.8253], ["Al", 0.3136, 0.8503, 0.8078], ["La", 0.4505, 0.9258, 0.9023], ["Al", 0.6306, 0.0867, 0.6073], ["Al", 0.5133, 0.7181, 0.8378], ["O", 0.506, 0.0185, 0.4777], ["O", 0.542, 0.5224, 0.4888], ["O", 0.1012, 0.6107, 0.9863], ["O", 0.0841, 0.6695, 0.8859], ["O", 0.5489, 0.3404, 0.5741], ["O", 0.8438, 0.4367, 0.757], ["O", 0.7119, 0.6558, 0.542], ["O", 0.2976, 0.0372, 0.9408], ["La", 0.8418, 0.5152, 0.5199], ["Al", 0.547, 0.0057, 0.8221], ["O", 0.6199, 0.1357, 0.9858], ["O", 0.6816, 0.9497, 0.8411], ["O", 0.7801, 0.555, 0.9482], ["O", 0.9671, 0.1944, 0.8417], ["O", 0.7324, 0.7363, 0.648], ["La", 0.5215, 0.2058, 0.5214], ["Al", 0.5783, 0.7516, 0.6415], ["O", 0.9969, 0.0398, 0.4868], ["O", 0.6243, 0.9419, 0.932], ["O", 0.9902, 0.4968, 0.8291], ["O", 0.7181, 0.208, 0.6226], ["O", 0.9233, 0.6618, 0.77], ["O", 0.0259, 0.9939, 0.7926], ["Al", 0.5893, 0.4968, 0.6639], ["Al", 0.0618, 0.7879, 0.9183], ["La", 0.9878, 0.5119, 0.9211], ["O", 0.0783, 0.1844, 0.5497], ["O", 0.4838, 0.8429, 0.6705], ["Al", 0.4282, 0.7781, 0.56], ["O", 0.5802, 0.087, 0.7797], ["O", 0.7911, 0.1213, 0.7303], ["O", 0.4768, 0.07, 0.6191], ["O", 0.5495, 0.8016, 0.5914], ["Al", 0.1846, 0.9711, 0.9004], ["O", 0.6359, 0.7034, 0.8059], ["Al", 0.3206, 0.1082, 0.6116], ["La", 0.1798, 0.1112, 0.8149], ["La", 0.4811, 0.5065, 0.9118], ["O", 0.6405, 0.528, 0.7131], ["Al", 0.4254, 0.8936, 0.4946], ["O", 0.0293, 0.921, 0.8916], ["Al", 0.131, 0.2713, 0.6591], ["La", 0.1338, 0.987, 0.5496], ["O", 0.4637, 0.8673, 0.8292], ["O", 0.1218, 0.4896, 0.7567], ["Al", 0.0122, 0.3456, 0.8448], ["O", 0.2148, 0.7316, 0.4841], ["O", 0.8705, 0.378, 0.88], ["O", 0.501, 0.7646, 0.5098], ["O", 0.862, 0.8643, 0.4542]]}, "structure_after_r2scan": {"lattice_angstrom": [[11.361, 0.0, 0.0], [0.0, 11.361, 0.0], [0.0, 0.0, 32.839]], "sites_fractional": [["Ge", 0.9631, 0.9759, 0.4344], ["Ge", 0.2759, 0.2661, 0.436], ["Ge", 0.9797, 0.4783, 0.4316], ["Ge", 0.2501, 0.7566, 0.4323], ["Ge", 0.4792, 0.9842, 0.4227], ["Ge", 0.7612, 0.2658, 0.4321], ["Ge", 0.4905, 0.4769, 0.4362], ["Ge", 0.7674, 0.7629, 0.4227], ["Ge", 0.128, 0.3711, 0.3928], ["Ge", 0.3675, 0.1309, 0.3869], ["Ge", 0.1155, 0.8753, 0.3917], ["Ge", 0.3715, 0.618, 0.3936], ["Ge", 0.6264, 0.3776, 0.3897], ["Ge", 0.8708, 0.1235, 0.3905], ["Ge", 0.6245, 0.8736, 0.3844], ["Ge", 0.8826, 0.6213, 0.3859], ["Ge", 0.0017, 0.2464, 0.3475], ["Ge", 0.2436, 0.9973, 0.3463], ["Ge", 0.0034, 0.7504, 0.3446], ["Ge", 0.249, 0.4979, 0.3472], ["Ge", 0.5022, 0.2522, 0.3457], ["Ge", 0.7495, 0.0038, 0.3444], ["Ge", 0.4947, 0.7422, 0.3463], ["Ge", 0.7495, 0.5005, 0.3452], ["Ge", 0.125, 0.125, 0.3027], ["Ge", 0.375, 0.375, 0.3027], ["Ge", 0.125, 0.625, 0.3027], ["Ge", 0.375, 0.875, 0.3027], ["Ge", 0.625, 0.125, 0.3027], ["Ge", 0.875, 0.375, 0.3027], ["Ge", 0.625, 0.625, 0.3027], ["Ge", 0.875, 0.875, 0.3027], ["Ge", 0.0, 0.0, 0.2595], ["Ge", 0.25, 0.25, 0.2595], ["Ge", 0.0, 0.5, 0.2595], ["Ge", 0.25, 0.75, 0.2595], ["Ge", 0.5, 0.0, 0.2595], ["Ge", 0.75, 0.25, 0.2595], ["Ge", 0.5, 0.5, 0.2595], ["Ge", 0.75, 0.75, 0.2595], ["Ge", 0.125, 0.375, 0.2162], ["Ge", 0.375, 0.125, 0.2162], ["Ge", 0.125, 0.875, 0.2162], ["Ge", 0.375, 0.625, 0.2162], ["Ge", 0.625, 0.375, 0.2162], ["Ge", 0.875, 0.125, 0.2162], ["Ge", 0.625, 0.875, 0.2162], ["Ge", 0.875, 0.625, 0.2162], ["Ge", 0.0, 0.25, 0.173], ["Ge", 0.25, 0.0, 0.173], ["Ge", 0.0, 0.75, 0.173], ["Ge", 0.25, 0.5, 0.173], ["Ge", 0.5, 0.25, 0.173], ["Ge", 0.75, 0.0, 0.173], ["Ge", 0.5, 0.75, 0.173], ["Ge", 0.75, 0.5, 0.173], ["Ge", 0.125, 0.125, 0.1297], ["Ge", 0.375, 0.375, 0.1297], ["Ge", 0.125, 0.625, 0.1297], ["Ge", 0.375, 0.875, 0.1297], ["Ge", 0.625, 0.125, 0.1297], ["Ge", 0.875, 0.375, 0.1297], ["Ge", 0.625, 0.625, 0.1297], ["Ge", 0.875, 0.875, 0.1297], ["Ge", 0.0116, 0.9931, 0.0866], ["Ge", 0.2634, 0.2365, 0.0848], ["Ge", 0.0059, 0.4945, 0.0883], ["Ge", 0.2517, 0.7482, 0.0865], ["Ge", 0.5031, 0.9995, 0.0843], ["Ge", 0.7496, 0.2519, 0.0861], ["Ge", 0.5052, 0.4934, 0.0847], ["Ge", 0.7545, 0.744, 0.0878], ["Ge", 0.1412, 0.3756, 0.0467], ["Ge", 0.3698, 0.1001, 0.0354], ["Ge", 0.1323, 0.8678, 0.0392], ["Ge", 0.3739, 0.6196, 0.0444], ["Ge", 0.6278, 0.3692, 0.0376], ["Ge", 0.8953, 0.133, 0.0478], ["Ge", 0.632, 0.861, 0.043], ["Ge", 0.8701, 0.6089, 0.047], ["Ge", 0.0024, 0.2723, 0.0045], ["Ge", 0.2704, 0.9281, 0.9822], ["Ge", 0.0111, 0.7141, 0.0072], ["Ge", 0.2347, 0.5152, 0.9986], ["Ge", 0.52, 0.2194, 0.9978], ["Ge", 0.7823, 0.9913, 0.0101], ["Ge", 0.4985, 0.7392, 0.0015], ["Ge", 0.7792, 0.4812, 0.9956], ["O", 0.6147, 0.4437, 0.7877], ["O", 0.2373, 0.1751, 0.7473], ["O", 0.8285, 0.9959, 0.9591], ["La", 0.2248, 0.4894, 0.8275], ["Al", 0.9705, 0.503, 0.7572], ["O", 0.4023, 0.3521, 0.4511], ["La", 0.3915, 0.2232, 0.6998], ["O", 0.864, 0.3795, 0.4498], ["O", 0.0048, 0.3243, 0.6336], ["La", 0.8293, 0.0655, 0.7956], ["O", 0.0176, 0.5288, 0.4801], ["O", 0.2466, 0.2043, 0.4832], ["O", 0.9389, 0.9027, 0.6886], ["O", 0.6331, 0.4017, 0.8761], ["O", 0.9954, 0.5465, 0.6989], ["O", 0.322, 0.1668, 0.5603], ["O", 0.1842, 0.7131, 0.7961], ["Al", 0.6886, 0.396, 0.7422], ["Al", 0.1533, 0.5031, 0.6971], ["O", 0.7091, 0.9583, 0.6254], ["La", 0.2729, 0.2563, 0.9194], ["La", 0.7711, 0.8154, 0.5822], ["O", 0.7069, 0.4428, 0.6286], ["O", 0.1386, 0.3006, 0.8059], ["O", 0.2645, 0.9436, 0.7746], ["O", 0.1833, 0.3462, 0.6985], ["Al", 0.2048, 0.2434, 0.5347], ["O", 0.069, 0.2285, 0.9587], ["La", 0.1526, 0.5825, 0.5338], ["Al", 0.6913, 0.06, 0.9388], ["La", 0.5144, 0.2766, 0.8171], ["La", 0.468, 0.5544, 0.7513], ["O", 0.547, 0.0682, 0.694], ["La", 0.8612, 0.0771, 0.662], ["O", 0.7481, 0.1688, 0.9088], ["La", 0.9609, 0.1236, 0.9068], ["La", 0.727, 0.7438, 0.9219], ["O", 0.465, 0.0767, 0.8561], ["O", 0.1782, 0.8446, 0.9424], ["La", 0.2914, 0.7072, 0.6486], ["O", 0.383, 0.7329, 0.7683], ["O", 0.3216, 0.0352, 0.6722], ["O", 0.3179, 0.6623, 0.5745], ["La", 0.8478, 0.752, 0.7126], ["La", 0.0009, 0.7846, 0.8186], ["Al", 0.6055, 0.6506, 0.4986], ["O", 0.9156, 0.959, 0.5641], ["La", 0.8599, 0.1362, 0.5323], ["O", 0.4004, 0.8382, 0.9747], ["O", 0.9412, 0.7609, 0.961], ["O", 0.3663, 0.8726, 0.4419], ["O", 0.7067, 0.2122, 0.4779], ["Al", 0.2, 0.3275, 0.7555], ["O", 0.5527, 0.708, 0.8851], ["O", 0.6476, 0.0817, 0.5506], ["Al", 0.463, 0.9763, 0.6644], ["La", 0.9226, 0.4909, 0.6323], ["O", 0.5975, 0.2723, 0.7351], ["O", 0.7135, 0.23, 0.8266], ["O", 0.188, 0.5336, 0.6429], ["La", 0.3583, 0.4081, 0.6033], ["La", 0.1468, 0.9837, 0.713], ["O", 0.9675, 0.581, 0.5667], ["O", 0.2621, 0.2328, 0.634], ["O", 0.4951, 0.5991, 0.6445], ["O", 0.6922, 0.6716, 0.4558], ["O", 0.1114, 0.374, 0.8813], ["O", 0.4724, 0.3728, 0.6605], ["O", 0.8986, 0.3774, 0.9841], ["Al", 0.7257, 0.8003, 0.8161], ["Al", 0.7401, 0.2879, 0.8749], ["O", 0.3688, 0.3599, 0.8698], ["O", 0.2091, 0.9757, 0.604], ["O", 0.3451, 0.8927, 0.5372], ["O", 0.568, 0.6531, 0.9653], ["O", 0.2782, 0.4651, 0.9507], ["Al", 0.6306, 0.122, 0.7326], ["O", 0.8158, 0.853, 0.7777], ["O", 0.7991, 0.3349, 0.5579], ["O", 0.4113, 0.5825, 0.8369], ["Al", 0.244, 0.7088, 0.745], ["O", 0.8077, 0.7227, 0.8545], ["O", 0.1829, 0.785, 0.7043], ["O", 0.2836, 0.5859, 0.7141], ["O", 0.2245, 0.3949, 0.5448], ["O", 0.054, 0.1305, 0.6771], ["O", 0.159, 0.1069, 0.8865], ["O", 0.2471, 0.8871, 0.8577], ["Al", 0.6841, 0.3245, 0.5948], ["O", 0.4675, 0.2832, 0.9529], ["O", 0.3475, 0.3846, 0.7712], ["La", 0.7772, 0.5174, 0.8227], ["Al", 0.3045, 0.8315, 0.8072], ["La", 0.4459, 0.9068, 0.8998], ["Al", 0.6254, 0.071, 0.6037], ["Al", 0.5065, 0.7019, 0.8335], ["O", 0.5063, 0.0076, 0.4758], ["O", 0.5436, 0.5128, 0.4848], ["O", 0.1052, 0.6024, 0.9842], ["O", 0.049, 0.663, 0.8899], ["O", 0.5415, 0.3292, 0.5718], ["O", 0.8356, 0.4182, 0.7535], ["O", 0.709, 0.6474, 0.5375], ["O", 0.2955, 0.0227, 0.9388], ["La", 0.8341, 0.4989, 0.5206], ["Al", 0.5397, 0.9893, 0.8203], ["O", 0.6389, 0.1114, 0.9868], ["O", 0.6755, 0.9331, 0.837], ["O", 0.786, 0.5475, 0.9472], ["O", 0.965, 0.1772, 0.8399], ["O", 0.7265, 0.7183, 0.6472], ["La", 0.5108, 0.1957, 0.5197], ["Al", 0.5728, 0.7344, 0.639], ["O", 0.9958, 0.0387, 0.4806], ["O", 0.6249, 0.9279, 0.928], ["O", 0.9765, 0.4643, 0.8149], ["O", 0.7074, 0.1927, 0.6217], ["O", 0.919, 0.6457, 0.7716], ["O", 0.0207, 0.9757, 0.7907], ["Al", 0.5861, 0.4797, 0.6594], ["Al", 0.0456, 0.7846, 0.9217], ["La", 0.996, 0.489, 0.9216], ["O", 0.0716, 0.1722, 0.5449], ["O", 0.4758, 0.8248, 0.6673], ["Al", 0.4216, 0.7671, 0.5579], ["O", 0.5688, 0.0748, 0.7786], ["O", 0.7814, 0.1021, 0.7284], ["O", 0.4719, 0.0531, 0.6155], ["O", 0.5455, 0.7829, 0.5887], ["Al", 0.1799, 0.9572, 0.8996], ["O", 0.6273, 0.6884, 0.8009], ["Al", 0.3111, 0.091, 0.6117], ["La", 0.1758, 0.0912, 0.8123], ["La", 0.4829, 0.4963, 0.9069], ["O", 0.6369, 0.5069, 0.7089], ["Al", 0.4231, 0.8842, 0.4929], ["O", 0.021, 0.9165, 0.8938], ["Al", 0.1212, 0.2565, 0.6583], ["La", 0.1247, 0.974, 0.5452], ["O", 0.4555, 0.8517, 0.8274], ["O", 0.1261, 0.4737, 0.7551], ["Al", 0.0095, 0.3291, 0.8399], ["O", 0.208, 0.7238, 0.4814], ["O", 0.8773, 0.3629, 0.8781], ["O", 0.4923, 0.7515, 0.5072], ["O", 0.8592, 0.8635, 0.4495]]}, "definitions": "The barrier for holes is the channel's valence edge less the insulator's, and that for electrons is the insulator's conduction edge less the channel's. By our own rule, the glass's valence edge passes over one filled level for every 20 anions, which in oxides usually puts it 0.2 to 0.7 eV under the highest, and with nitrogen can put it further. Its conduction edge passes over up to as many empty levels that are spread over fewer than ten atoms.", "run_times": ["r²SCAN and HSE06 on the channel's crystal in our DFT code (8 atoms): 44 s on 16 vCPUs (Intel Xeon).", "melt, quench and vibrations of the glass with PET-MAD, 6 runs (105 atoms): 854 to 948 s each on 4 vCPUs (Intel Xeon).", "r²SCAN relaxation of the glass in our DFT code, 6 runs (105 atoms): 147 to 746 s each on 16 vCPUs (AMD EPYC, Intel Xeon).", "levels of the glass in our DFT code, once with HSE06 and twice with dielectric-dependent PBE0, 6 runs (105 atoms): 318 to 396 s each on 16 vCPUs (AMD EPYC, Intel Xeon).", "melt and quench of the insulator on the channel with PET-MAD, 10 runs (234 atoms): 1,223 to 1,320 s each on 16 vCPUs (AMD EPYC).", "r²SCAN relaxation of the stack in our DFT code, 10 runs (234 atoms): 222 to 521 s each on 16 vCPUs (AMD EPYC, Intel Xeon)."]}